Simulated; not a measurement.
{"step": "Si3H8* + Cl* → SiH3SiH2SiH2* + HCl*", "face": "tetragonal WSi₂(112)", "about": "Part of a network of reactions for the thermal atomic layer deposition of WSi2 on itself. The slab was cut from the crystal at rev-vdW-DF2's lattice (a = 3.226, c = 7.858 Å), and is 8.4 Å thick, with its lowest 57% of atoms held and Si outermost. In rev-vdW-DF2 it had the lowest surface energy of 19 endings of 9 low-index faces that aren't polar, each in its smallest cell, at chemical potentials midway between those of the film's equilibria with its two neighbouring solids. In rev-vdW-DF2's tests of this slab with Cl, CO and an adatom, a finer k-mesh than the energies' moved an energy of adsorption by up to 0.005 eV (0.3%), a wider cell (where the site was the same) by 0.04 eV (2.4%), and more held layers by 0.09 eV (5.5%), where the percentages are of those energies' mean size. Its outer atoms shift off their symmetric places, in patterns that lie within 0.02 eV a cell of one another. The film is taken to be this form of the crystal, though it may grow in another, or be amorphous.", "method": "Plane-wave PAW DFT in our DFT code. rev-vdW-DF2 made the structures and vibrations, from starts that learned potentials proposed, and r²SCAN+rVV10, optB88-vdW and RPBE are single points on those structures. optB88-vdW is close kin to rev-vdW-DF2, so their agreement shows little, and RPBE has no dispersion, so it binds large fragments too weakly. A star marks what is adsorbed. Each fragment is alone in its cell on a clean face, where a film that grows is crowded and rough. Energies are electronic, with no zero-point energy unless they say so. The slab is W24Si60, with its lowest 48 atoms held, in a cell of 1.24 nm² by 27.5 Å, with a dipole correction. Its k-mesh is 2×2 shifted for structures and 3×3 for energies, which are extrapolated from a Gaussian smearing of 0.2 eV. Each energy had a search for lower electronic states. rev-vdW-DF2's also tested for a magnet, and the other methods have spin only where it found one. Wavenumbers are with the slab held still, so by the reduced mass the stretch of a bond to one of its atoms is too low, by up to about half where that atom is much the lighter. Reactants and products are each at their lowest found, and apart, from runs that aren't among those timed here. For a metal complex that any cycle doses, a whole silane, H2, O2, O3 and N2O, that is only among the forms in which it lands from the gas. Atoms count as bonded within 1.22 times the sum of their covalent radii plus 0.1 Å, and hollows of different stacking aren't told apart.", "search": "The learned potential PET-MAD began 18 scans and 40 guesses with the bonds half made, and refined the lowest, which it also tried at 24 other places. Another learned potential climbed from 32 copies of the lowest tops. DFT tried 4 of the lowest paths, and a lower one may exist. Moves between sites and conformers are taken to be faster than the step. One calculator jumped between all these structures, which is the likely cause of any warning on its trajectory's energy.", "known_errors": ["Against 15 barriers of small molecules on Ru, Rh, Ir and NiAl, derived from measurements (three are those of functionals that match molecular beams, one of them RPBE), the mean absolute error was 0.41 eV (46% of the mean size) in rev-vdW-DF2, 0.50 (55%) in r²SCAN+rVV10, 0.35 (39%) in optB88-vdW and 0.16 (18%) in RPBE. On average rev-vdW-DF2 put the 7 from the gas 0.56 eV (77%) too low, the 5 splittings on the surface 0.29 eV (31%) too low and the 3 recombinations 0.28 eV (22%) too high. In rev-vdW-DF2, 29 differences between them of over 0.2 eV (0.87 on average) were 58% off, and 86% had the right sign. So rev-vdW-DF2 missed our pass mark (0.2 eV and 25%, with differences under 50% off and 85% right in sign). RPBE met it. Trends between faces are barely tested. No measured case had a halogen, a precursor or a large ligand, or was on Mo or a silicide.", "A random 162 steps were searched again on PET-MAD alone, about three times as hard and from another seed. In rev-vdW-DF2 its top was over 0.1 eV lower (about 14% of a typical barrier) in 24, and that much higher in 11. Only 10 of the lower ones were converged saddles that lead to the products, and those were at most 0.5 eV lower.", "As a test of the program alone, VASP made r²SCAN+rVV10 single points on the same structures for 1099 steps of smaller fragments without spin. Its barriers differed from our DFT code's by a mean 0.004 eV (0.6% of their mean size), and by at most 0.03."], "outcome": "The top is a saddle that was converged on DFT's forces, with a negative curvature along its mode. DFT relaxations from its two sides gave the structures before and after it. Those could stop at 0.05 eV/Å, so either may be a shelf and no true minimum.", "top_above_the_reactants_eV": {"rev-vdW-DF2": 1.41, "r²SCAN+rVV10": 1.47, "optB88-vdW": 1.51, "RPBE": 1.65, "range": "0.24 eV, 16% of their mean size (0.10 eV without RPBE)"}, "reaction_energy_eV": {"rev-vdW-DF2": 0.59, "r²SCAN+rVV10": 0.61, "optB88-vdW": 0.64, "RPBE": 0.6, "range": "0.05 eV, 8% of their mean size (0.05 eV without RPBE)", "signs": "agree"}, "rates": {"about": "By transition-state theory, at kT/h over the highest in free energy of the top and the two sides, with no tunnelling, diffusion or count of equivalent paths. Where two fragments meet, a constant is per site, and is to be multiplied by both coverages. The adsorbate's atoms vibrate harmonically on a rigid slab, with imaginary modes and those under 50 cm⁻¹ raised to that, which understates the entropy of what is loosely bound.", "°C": [200, 300, 400], "forward": {"rev-vdW-DF2_zero_point_change_to_the_top_eV": -0.11, "rev-vdW-DF2_prefactor_over_the_top_at_300_°C_per_s": "1.0e+12", "log10_rate_constant_per_s": {"rev-vdW-DF2": [-1.8, 0.6, 2.3], "r²SCAN+rVV10": [-2.5, 0.0, 1.9], "optB88-vdW": [-3.0, -0.3, 1.5], "RPBE": [-4.4, -1.5, 0.5], "range": [2.6, 2.1, 1.8], "range_without_RPBE": [1.2, 0.9, 0.8]}}, "backward": {"rev-vdW-DF2_zero_point_change_to_the_top_eV": -0.09, "rev-vdW-DF2_prefactor_over_the_top_at_300_°C_per_s": "6.8e+11", "log10_rate_constant_per_s": {"rev-vdW-DF2": [4.0, 5.4, 6.4], "r²SCAN+rVV10": [3.6, 5.0, 6.0], "optB88-vdW": [3.5, 5.0, 6.0], "RPBE": [1.5, 3.3, 4.6], "range": [2.5, 2.1, 1.8], "range_without_RPBE": [0.5, 0.4, 0.4]}}}, "in_rev-vdW-DF2": {"apart": {"Si3H8*": "no bond to the slab", "Cl*": "Cl to 1 Si", "HCl*": "no bond to the slab", "SiH3SiH2SiH2*": "Si to 1 Si"}, "along_the_path": {"before": {"eV_against_the_top_on_the_structures_mesh": -0.74, "parting_Si8–H10_Å": 1.51, "forming_H10–Cl12_Å": 3.2, "bonded": "Cl to 1 Si"}, "top": {"eV_against_the_top_on_the_structures_mesh": 0.0, "parting_Si8–H10_Å": 1.81, "forming_H10–Cl12_Å": 1.72, "bonded": "Si to 1 Si; Cl to 1 Si"}, "after": {"eV_against_the_top_on_the_structures_mesh": -0.83, "parting_Si8–H10_Å": 3.78, "forming_H10–Cl12_Å": 1.32, "bonded": "Si to 1 Si"}}, "at_the_top": {"bonds_to_the_slab_Å": {"Si8–Si(s)": [2.53], "Cl12–Si(s)": [2.6]}, "own_bonds_Å": {"Si1–H2": 1.51, "Si1–H3": 1.5, "Si1–H4": 1.49, "Si1–Si5": 2.35, "Si5–H6": 1.5, "Si5–H7": 1.5, "Si5–Si8": 2.36, "Si8–H9": 1.5, "Si8–H10": 1.81, "Si8–H11": 1.5}, "bader_charge_e": -0.41, "bader_charges_e": {"Si1": 1.9, "Si5": 1.35, "Si8": 1.37, "Cl12": -0.52}, "work_function_eV": {"clean": 4.63, "with_it": 4.55}, "largest_move_of_a_slab_atom_Å": 0.15, "wavenumbers_cm-1": "791i 41 45 48 61 72 100 109 134 170 196 248 335 380 399 432 461 484 538 606 637 683 720 832 879 889 890 902 1011 1967 2073 2107 2123 2134 2145 2159", "structure_Å": "Si1 0.00 0.00 3.35; H2 0.97 0.41 2.26; H3 0.66 0.29 4.66; H4 -0.23 -1.47 3.21; Si5 -1.96 1.28 3.12; H6 -2.69 1.34 4.42; H7 -2.87 0.68 2.09; Si8 -1.34 3.45 2.44; H9 0.11 3.48 2.05; H10 -2.92 3.98 1.73; H11 -1.53 4.51 3.48; Cl12 -4.52 4.42 2.21; Si(s) -1.94 3.92 0.03; Si(s) -4.60 4.73 -0.37"}}, "notes": ["Si3H8* is taken as it lands from the gas, with no full bond from its Si to the slab. A form with one may be much lower, and may be the one in which it lands on another face."], "run_times": ["a search for a fragment's poses with the learned potential PET-MAD (95 atoms): 637 s on 16 vCPUs (AMD EPYC).", "a search for a step's saddles with the learned potential PET-MAD (96 atoms): 1,801 s on 16 vCPUs (AMD EPYC).", "rev-vdW-DF2 search for a saddle and its ends in our DFT code, with the learned potential PET-MAD choosing the steps, 2 runs (96 atoms): 529 to 766 s each on 16 vCPUs (AMD EPYC).", "rev-vdW-DF2 relaxation of a slab in our DFT code (84 atoms): 26 s on 16 vCPUs (AMD EPYC).", "rev-vdW-DF2 single point on a slab in our DFT code, with a search for lower electronic states, 3 runs (84 to 96 atoms): 15 to 298 s each on 16 vCPUs (AMD EPYC).", "r²SCAN+rVV10 single point on a slab in our DFT code, with a search for lower electronic states, 2 runs (84 to 96 atoms): 90 to 131 s each on 16 vCPUs (AMD EPYC).", "optB88-vdW single point on a slab in our DFT code, with a search for lower electronic states, 2 runs (84 to 96 atoms): 30 to 117 s each on 16 vCPUs (AMD EPYC, Intel Xeon).", "RPBE single point on a slab in our DFT code, with a search for lower electronic states, 2 runs (84 to 96 atoms): 37 to 39 s each on 16 vCPUs (AMD EPYC, Intel Xeon).", "searches for saddles and their ends with a learned potential, and not DFT (96 atoms): 17 s on one shared H100.", "rev-vdW-DF2 force constants of an adsorbate by finite differences in our DFT code, 2 runs (96 atoms): 609 to 616 s each on 16 vCPUs (AMD EPYC)."]}